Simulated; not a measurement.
{"material": "amorphous SiO₂/largely crystalline HfO₂ with an oxide layer of 75% B and 25% Ba", "family": "dipole layers between amorphous silica and largely crystalline hafnia", "design": {"dopant": "B", "codopant": "Ba", "share": 25}, "added_cations_1e14_per_cm2": {"B": 5.44, "Ba": 1.81}, "method": "Learned potentials made this structure. NEP89 quenched the two films, and PET-MAD relaxed them, and then, with every mass set to 25 u, melted the middle of the stack at 5000 K, held it at 3200 K for 4.5 ps, cooled it to 1400 K in 9 ps and then to 100 K, and relaxed it. r²SCAN at 500 eV (PAW, Γ point, dipole correction) then relaxed it for up to 12 steps, towards 0.12 eV/Å. Atoms tagged 0 stayed where the potentials put them, and those tagged 2 moved as one body. The undoped stacks' and crystalline oxides' values were calculated beforehand in the DFT code, with the same PAW files. A threshold shift is the vacuum step of a blank, which is the same stack with a layer of HfO₂, less this stack's.", "check_against_measurements": "This method missed its check: for six elements, differences between mean shifts were 0.32 V off, where 0.25 was allowed and predicting no change gives 0.44. That supports a large change's direction, and not its size. The other quantities are unchecked. No measured shift was compared for B. No measured shift was compared for Ba.", "limits": "There is no silicon channel, gate metal or fixed charge, and the layer was put at the interface by hand. The potentials have no explicit long-range electrostatics. PET-MAD's energies favour large dipoles more than r²SCAN's do, so it probably exaggerates differences between layers. The slab's free faces can set its gap. The melt's height is fixed by an assumed volume for each oxide, which the added thickness mostly repeats.", "note": "This is one small glass. Its step scatters from glass to glass by 0.6 to 1.2 V, depending on the layer, so only the mean of many is a prediction. A state's shares are as the DFT code divides it among the atoms, and another division would give other shares.", "zero_of_the_shifts": "The blank only adds HfO₂ to HfO₂, which should shift nothing, yet its vacuum step lies 0.26 ± 0.05 V from that of the stack with no layer, for an unknown cause. So the zero of these shifts is unsure by about that much, and those from the blank were mostly more negative than the measured ones.", "threshold_shift_of_all_cells_V": {"mean": -0.662, "standard_error": 0.083, "cells": 128, "mean_from_the_stack_with_no_layer": -0.397}, "r2SCAN": {"vacuum_step_hafnia_less_silica_eV": -1.02, "slab_gap_eV": 4.116, "highest_filled_state_shares": {"O": 0.91, "Si": 0.01, "Hf": 0.0, "B": 0.04, "Ba": 0.04}, "lowest_empty_state_shares": {"O": 0.39, "Si": 0.0, "Hf": 0.61, "B": 0.0, "Ba": 0.0}, "threshold_shift_V": -0.539, "largest_force_left_eV_per_angstrom": 0.11, "dopants": {"B": {"effective_coordination_number": 2.63, "oxygen_bond_angstrom": 1.332, "share_of_its_oxygens_on_Si": 0.38, "share_of_its_oxygens_on_Hf": 0.44}, "Ba": {"effective_coordination_number": 6.02, "oxygen_bond_angstrom": 2.839, "share_of_its_oxygens_on_Si": 0.42, "share_of_its_oxygens_on_Hf": 0.42}}, "Si_O_Si_bridges": 43, "oxygens_on_one_Si": 10, "O_O_bonds": 0}, "structure_from_the_learned_potentials": {"cell_angstrom": [10.5, 10.5, 29.0], "elements": "O O Si O O O O Si Si O O Si O O O Si O O Si Si Si O O Si O O O Si O O Si Si O O O O O Si Si O O O Si Si O O Si O O Si O O O O O O O O O Si O Si Si O O O O Si Si O O Si O Hf O Hf O Hf Hf O O Hf Hf O O O O Hf O O O O O O O Hf O Hf O Hf O Hf O O Hf O O Hf O O O Hf O Hf O O O O O Hf O O O Hf O O O O Hf Hf O Hf Hf Hf O O O Hf O O O O O Hf O O B O O B B O O O Ba O Ba B O O B B O", "tags": "0111010001010011100100100000110011000100101011101110101000011010111101111122111211212222112221121111121221112222222211111211121212211212222112221111111111111111111", "positions_angstrom": [[2.293, 9.936, 7.26], [7.798, 0.784, 10.267], [4.043, 7.506, 11.582], [2.886, 4.715, 11.123], [10.026, 10.475, 7.465], [9.349, 7.401, 12.189], [7.614, 9.796, 6.156], [3.198, 8.731, 6.665], [0.568, 2.601, 8.733], [4.223, 3.096, 14.873], [9.346, 1.275, 5.368], [3.934, 1.086, 11.177], [1.461, 1.271, 8.74], [9.196, 4.045, 5.5], [6.132, 3.662, 13.185], [6.289, 6.211, 9.854], [6.952, 8.351, 12.836], [6.15, 9.936, 8.312], [1.002, 10.329, 8.159], [6.992, 4.313, 11.984], [3.392, 6.002, 7.542], [3.493, 7.612, 7.818], [7.486, 5.734, 12.646], [0.441, 7.893, 5.865], [5.853, 1.203, 6.35], [0.282, 7.858, 7.507], [1.754, 5.787, 7.608], [6.083, 5.442, 6.807], [7.568, 7.069, 10.391], [4.417, 1.113, 12.72], [0.398, 6.431, 8.317], [9.341, 2.633, 6.289], [6.259, 4.744, 10.581], [3.712, 2.45, 10.29], [2.081, 8.043, 5.593], [0.166, 2.857, 7.191], [4.703, 9.292, 6.184], [3.093, 3.888, 9.751], [6.062, 10.117, 6.695], [10.09, 9.16, 5.284], [0.755, 3.277, 11.984], [6.029, 2.026, 8.811], [1.769, 4.496, 12.307], [9.2, 10.286, 6.06], [0.925, 9.407, 9.481], [1.573, 3.731, 9.229], [1.892, 9.227, 10.745], [9.614, 5.577, 7.721], [9.856, 1.338, 11.931], [5.531, 4.013, 14.651], [9.706, 2.519, 9.587], [6.267, 6.156, 8.25], [2.828, 7.914, 10.572], [4.55, 5.86, 6.34], [2.604, 0.13, 11.092], [10.116, 6.56, 5.353], [7.469, 5.895, 6.034], [5.995, 3.833, 6.811], [8.076, 2.392, 7.268], [6.374, 0.588, 9.48], [5.231, 0.255, 10.569], [9.087, 5.544, 6.145], [8.839, 1.954, 10.828], [3.85, 4.76, 8.511], [0.927, 8.598, 11.914], [0.976, 5.917, 12.365], [5.075, 7.049, 10.457], [0.282, 7.1, 11.528], [6.465, 2.39, 7.293], [8.057, 3.194, 11.531], [0.298, 6.669, 9.927], [7.765, 7.231, 12.004], [6.563, 6.331, 18.38], [8.069, 5.755, 19.538], [4.658, 0.53, 21.707], [8.15, 1.791, 23.286], [3.201, 9.009, 16.404], [2.743, 3.873, 17.837], [6.584, 3.389, 17.889], [6.396, 2.942, 23.714], [9.254, 5.013, 15.075], [8.163, 0.196, 19.366], [9.896, 4.377, 22.183], [1.587, 2.449, 18.75], [4.658, 5.779, 21.701], [9.903, 0.501, 23.66], [1.147, 0.535, 21.702], [4.652, 7.039, 23.283], [5.095, 5.61, 14.704], [2.473, 4.198, 13.72], [9.906, 8.192, 23.713], [8.153, 8.507, 21.899], [4.655, 8.506, 21.894], [6.488, 9.741, 20.075], [7.162, 1.637, 18.394], [4.651, 1.791, 23.286], [6.424, 4.494, 20.059], [1.01, 6.014, 19.646], [0.894, 10.27, 17.802], [4.756, 5.715, 19.355], [8.466, 9.401, 17.898], [1.148, 1.792, 23.284], [2.828, 4.883, 19.955], [1.147, 3.259, 21.893], [1.149, 7.042, 23.279], [1.636, 7.618, 18.707], [5.102, 9.69, 15.119], [2.367, 7.247, 16.73], [6.407, 0.501, 23.657], [4.65, 3.253, 21.891], [2.9, 5.75, 23.645], [9.903, 9.629, 22.186], [8.146, 5.785, 21.702], [2.899, 4.372, 22.18], [8.148, 3.258, 21.895], [1.142, 5.782, 21.699], [7.386, 0.534, 13.699], [3.011, 6.772, 14.88], [0.924, 4.909, 17.963], [10.305, 8.639, 18.079], [9.938, 4.547, 20.084], [2.9, 8.189, 23.711], [2.851, 10.091, 20.016], [4.644, 9.501, 19.352], [4.672, 3.635, 18.329], [6.401, 5.75, 23.659], [9.712, 1.654, 19.415], [6.4, 8.191, 23.716], [5.576, 10.04, 13.248], [6.406, 9.625, 22.188], [8.158, 0.534, 21.704], [1.105, 0.611, 19.54], [10.133, 3.293, 18.417], [6.399, 4.376, 22.185], [9.64, 6.986, 19.219], [9.898, 2.943, 23.713], [2.9, 0.5, 23.653], [8.152, 7.039, 23.287], [2.899, 2.941, 23.711], [3.515, 5.794, 17.583], [8.369, 4.348, 18.109], [1.152, 8.509, 21.889], [9.897, 5.751, 23.655], [2.903, 9.625, 22.186], [2.228, 3.483, 15.984], [3.997, 6.374, 12.743], [3.988, 6.264, 14.111], [5.02, 10.004, 17.488], [6.516, 3.74, 15.913], [8.308, 10.332, 14.218], [4.456, 9.578, 16.329], [4.38, 7.629, 19.367], [10.028, 9.72, 20.034], [9.114, 9.556, 14.775], [7.813, 7.082, 15.538], [0.439, 7.752, 16.361], [1.266, 9.784, 14.449], [9.55, 3.968, 15.681], [1.015, 1.527, 13.624], [4.27, 8.842, 12.438], [0.414, 2.036, 12.576], [2.918, 3.54, 14.827], [9.831, 2.937, 16.386]]}, "structure_after_r2SCAN": {"cell_angstrom": [10.5, 10.5, 29.0], "elements": "O O Si O O O O Si Si O O Si O O O Si O O Si Si Si O O Si O O O Si O O Si Si O O O O O Si Si O O O Si Si O O Si O O Si O O O O O O O O O Si O Si Si O O O O Si Si O O Si O Hf O Hf O Hf Hf O O Hf Hf O O O O Hf O O O O O O O Hf O Hf O Hf O Hf O O Hf O O Hf O O O Hf O Hf O O O O O Hf O O O Hf O O O O Hf Hf O Hf Hf Hf O O O Hf O O O O O Hf O O B O O B B O O O Ba O Ba B O O B B O", "tags": "0111010001010011100100100000110011000100101011101110101000011010111101111122111211212222112221121111121221112222222211111211121212211212222112221111111111111111111", "positions_angstrom": [[2.293, 9.936, 7.26], [7.818, 0.78, 10.238], [4.084, 7.57, 11.51], [2.88, 4.772, 11.05], [10.026, 10.475, 7.465], [9.375, 7.389, 12.189], [7.614, 9.796, 6.156], [3.198, 8.731, 6.665], [0.568, 2.601, 8.733], [4.27, 3.11, 14.859], [9.346, 1.275, 5.368], [3.921, 1.115, 11.164], [1.461, 1.271, 8.74], [9.196, 4.045, 5.5], [6.068, 3.666, 13.058], [6.303, 6.266, 9.832], [6.986, 8.37, 12.735], [6.15, 9.936, 8.312], [1.002, 10.329, 8.159], [6.959, 4.342, 11.909], [3.392, 6.002, 7.542], [3.493, 7.612, 7.818], [7.489, 5.741, 12.587], [0.441, 7.893, 5.865], [5.853, 1.203, 6.35], [0.282, 7.858, 7.507], [1.754, 5.787, 7.608], [6.083, 5.442, 6.807], [7.641, 7.047, 10.331], [4.375, 1.141, 12.709], [0.398, 6.431, 8.317], [9.341, 2.633, 6.289], [6.186, 4.806, 10.547], [3.708, 2.465, 10.269], [2.081, 8.043, 5.593], [0.166, 2.857, 7.191], [4.703, 9.292, 6.184], [3.089, 3.895, 9.724], [6.062, 10.117, 6.695], [10.09, 9.16, 5.284], [0.707, 3.404, 11.895], [6.029, 2.026, 8.811], [1.79, 4.556, 12.247], [9.2, 10.286, 6.06], [0.911, 9.41, 9.474], [1.573, 3.733, 9.202], [1.897, 9.241, 10.72], [9.614, 5.577, 7.721], [9.858, 1.424, 11.919], [5.546, 4.054, 14.541], [9.7, 2.524, 9.561], [6.267, 6.156, 8.25], [2.843, 7.946, 10.522], [4.55, 5.86, 6.34], [2.606, 0.148, 11.052], [10.116, 6.56, 5.353], [7.469, 5.895, 6.034], [5.995, 3.833, 6.811], [8.076, 2.392, 7.268], [6.384, 0.59, 9.475], [5.252, 0.284, 10.593], [9.087, 5.544, 6.145], [8.825, 1.978, 10.798], [3.85, 4.76, 8.511], [0.943, 8.628, 11.896], [1.048, 5.989, 12.378], [5.146, 7.224, 10.367], [0.311, 7.126, 11.525], [6.465, 2.39, 7.293], [8.017, 3.23, 11.428], [0.308, 6.67, 9.928], [7.8, 7.229, 11.941], [6.67, 6.502, 18.072], [8.169, 5.964, 19.261], [4.746, 0.773, 21.434], [8.238, 2.034, 23.013], [3.355, 9.085, 16.156], [2.844, 4.034, 17.617], [6.679, 3.587, 17.695], [6.484, 3.186, 23.442], [9.437, 5.062, 14.774], [8.252, 0.402, 19.103], [9.985, 4.62, 21.911], [1.686, 2.661, 18.565], [4.746, 6.022, 21.429], [9.992, 0.744, 23.388], [1.235, 0.778, 21.43], [4.74, 7.282, 23.01], [5.076, 5.625, 14.601], [2.598, 4.191, 13.581], [9.994, 8.435, 23.44], [8.242, 8.75, 21.627], [4.743, 8.749, 21.622], [6.594, 9.944, 19.814], [7.208, 1.836, 18.204], [4.739, 2.035, 23.013], [6.52, 4.717, 19.789], [1.096, 6.214, 19.379], [1.026, 10.467, 17.524], [4.845, 5.944, 19.075], [8.576, 9.638, 17.614], [1.236, 2.035, 23.012], [2.912, 5.104, 19.7], [1.235, 3.502, 21.621], [1.238, 7.286, 23.007], [1.724, 7.817, 18.458], [5.311, 9.811, 15.004], [2.425, 7.385, 16.494], [6.495, 0.744, 23.385], [4.738, 3.496, 21.618], [2.988, 5.993, 23.373], [9.991, 9.872, 21.914], [8.234, 6.028, 21.43], [2.987, 4.616, 21.908], [8.236, 3.501, 21.623], [1.23, 6.026, 21.427], [7.46, 0.608, 13.32], [2.998, 6.806, 14.664], [1.034, 5.106, 17.693], [10.397, 8.858, 17.834], [10.025, 4.762, 19.813], [2.989, 8.432, 23.439], [2.914, 10.28, 19.777], [4.726, 9.739, 19.148], [4.765, 3.84, 18.101], [6.489, 5.993, 23.386], [9.803, 1.849, 19.129], [6.489, 8.434, 23.444], [5.633, 10.094, 13.111], [6.494, 9.868, 21.916], [8.246, 0.777, 21.432], [1.197, 0.815, 19.272], [10.233, 3.492, 18.155], [6.487, 4.619, 21.913], [9.723, 7.194, 18.938], [9.986, 3.186, 23.44], [2.989, 0.743, 23.381], [8.24, 7.282, 23.014], [2.988, 3.184, 23.438], [3.596, 5.964, 17.337], [8.476, 4.546, 17.844], [1.241, 8.752, 21.616], [9.985, 5.994, 23.383], [2.992, 9.868, 21.914], [2.207, 3.484, 15.832], [4.102, 6.382, 12.596], [4.013, 6.279, 13.962], [4.979, 10.342, 17.305], [6.629, 3.835, 15.715], [8.421, 10.448, 13.83], [4.561, 9.755, 16.153], [4.508, 7.862, 19.045], [10.129, 9.926, 19.764], [9.238, 9.712, 14.423], [8.076, 7.208, 15.343], [0.482, 7.922, 16.124], [1.392, 10.014, 14.378], [9.665, 4.016, 15.403], [1.048, 1.729, 13.565], [4.275, 8.882, 12.407], [0.408, 2.176, 12.517], [2.959, 3.531, 14.718], [9.876, 3.011, 16.172]]}, "run_times": ["melt and quench of 2 cells with the learned potential PET-MAD, 64 runs (163 atoms): 2,264 to 5,945 s each on 4 vCPUs (AMD EPYC, Intel Xeon).", "r²SCAN relaxation, 128 runs (163 atoms): 100 to 1,123 s each on 16 vCPUs (AMD EPYC, Intel Xeon).", "HSE06 single point, 4 runs (163 atoms): 363 to 443 s each on 16 vCPUs (AMD EPYC)."]}